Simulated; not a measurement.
{"formula": "Sr2GdRuO6", "space_group": "C2/m", "property": "relaxed structure and formation energy", "method": {"name": "r²SCAN", "program": "dft", "known_error": "On oxides and halides in our tests, it missed measured formation enthalpies by 0.07 eV per atom and volumes by 1% on average. Its competing phases and elements may have used any of our builds. Put on one zero, their energies agreed within 0.13 meV per atom in nine of ten, but about one magnetic run in fifty ended in another state."}, "notes": ["A learned potential took the relaxation's first steps, and DFT finished it. No distortion of lower symmetry was looked for, except any that an order of spins or orbitals brings, so the crystal may be unstable against one.", "The hull is built from a list of measured and predicted phases of these elements, in the same method. Most of those were relaxed by a learned potential and then loosely by DFT, which in a few left the potential's cell as it was.", "In our tests the cohesive energies of 22 transition metals missed by 0.4 eV per atom on average, and a compound carries its elements' errors in proportion.", "A label such as O1 counts that element's sites, in the structure's order.", "A real form can lie above another if it is made at high pressure or temperature. DFT can also misrank two forms, as r²SCAN puts rutile above anatase, and hcp Co above bcc.", "Its gap is called direct or indirect in the zone of the magnetic cell, which is twice as large as the crystal's primitive cell and folds its bands.", "The calculation leaves out spin–orbit coupling, which is strong on Ru, and can change or remove the moments, and with them the order and any gap.", "r²SCAN can choose the wrong magnetic order, or give one to a crystal that really has none."], "caution": "Some of these results are doubtful; see the notes after them.", "structure": {"cell": {"a": 9.981, "b": 5.8, "c": 5.873, "beta": 124.83}, "sites": [["Sr", "4i", 0.2463, 0, 0.7342], ["Gd", "2a", 0, 0, 0], ["Ru", "2d", 0, 0.5, 0.5], ["O", "4i", 0.27, 0, 0.1867], ["O", "8j", 0.0468, 0.2642, 0.317]], "relaxed_in": "r²SCAN", "before_relaxation": {"source": "a calculated one from the Materials Project", "space_group": "C2/m", "cell": {"a": 9.973, "b": 5.789, "c": 5.873, "beta": 124.87}, "sites": [["Sr", "4i", 0.2462, 0, 0.7347], ["Gd", "2a", 0, 0, 0], ["Ru", "2d", 0, 0.5, 0.5], ["O", "4i", 0.2698, 0, 0.1861], ["O", "8j", 0.0467, 0.264, 0.3168]]}}, "values": {"formation_energy_eV_per_atom": -2.678, "energy_above_hull_meV_per_atom": 6, "cohesive_energy_eV_per_atom": 5.77, "band_gap_eV": 1.08, "gap_is_direct": false, "least_direct_gap_eV": 1.19, "density_g_per_cm3": 6.3, "volume_Å3_per_atom": 13.95, "magnetic_order": "antiferromagnetic", "kind_of_order_is_decided_in_this_method": true, "net_moment_μB_per_formula_unit": 0.0, "dimensions_of_bonding": 3, "is_polar": false, "nearest_neighbours_Å": {"Ru–O": 1.95, "Gd–O": 2.25, "Sr–O": 2.53}, "neighbours": {"Sr": "12 O (5 at 2.53 to 2.63 and 7 at 2.96 to 3.36 Å) [distorted SrO₁₂ cuboctahedron]", "Gd": "6 O (4 at 2.25 and 2 at 2.26 Å) [GdO₆ octahedron, angles 86 to 94°]", "Ru": "6 O (4 at 1.95 and 2 at 1.96 Å) [RuO₆ octahedron]", "O1": "1 Ru at 1.96 Å, 1 Gd at 2.26 Å and 3 Sr (1 at 2.53 and 2 at 2.96 Å)", "O2": "1 Ru at 1.95 Å, 1 Gd at 2.25 Å and 4 Sr (2 at 2.60 to 2.63 and 2 at 3.16 to 3.29 Å)"}, "shortest_distances_of_other_pairs_Å": {"Sr–Ru": 3.5, "Sr–Gd": 3.54}, "lowest_mixture_of_other_formulas": [{"formula": "Sr4Ru2O9", "space_group": "P321", "share_of_atoms": 0.75, "formation_energy_eV_per_atom": -2.319, "structure_is_from": "the Materials Project"}, {"formula": "Gd2O3", "space_group": "Ia-3", "share_of_atoms": 0.25, "formation_energy_eV_per_atom": -3.722, "structure_is_from": "the Materials Project"}], "energy_above_that_mixture_meV_per_atom": -9}, "notes_on_the_results": {"notes": ["Through its 12 O, Sr shares faces with 6 Sr, 4 Gd and 4 Ru, and corners with 12 Sr. Through its 6 O, Gd shares faces with 8 Sr, and corners with 6 Ru. Through its 6 O, Ru shares faces with 8 Sr, and corners with 6 Gd.", "The formation energy is relative to fcc Sr (ferromagnetic in r²SCAN, unlike the real metal; the moments lower that metal by about 8 meV per Sr atom), ferromagnetic hcp Gd, hcp Ru and O₂ molecules.", "The crystal lies 6 meV per atom above another structure of this formula, one from the Materials Project in space group P2_1/c. That structure has a formation energy of −2.684 eV per atom and 13.9 Å³ per atom, and is listed with 20 atoms in its primitive cell. On its own mesh of k-points, that structure's gap is 1.1 eV in r²SCAN (a full calculation may find another magnetic order, and a gap that differs by about 1 eV). The Materials Project or the COD lists a sample in that space group.", "The relaxed crystal is itself among the listed phases, one from the Materials Project, and the Materials Project or the COD lists a sample in its space group.", "Without a U, the gap in r²SCAN of a compound with moments on an open d shell can be several times too narrow."]}, "run_times": {"relaxation_and_ground_state": ["The learned potential PET-OMat, first guess at the structure, which DFT may not use (10 atoms): 13 s on 4 vCPUs (AMD EPYC).", "r²SCAN single point, 8 runs (spin-polarised): from 12 s (10 atoms, 72 k-points, light settings) to 24 s (20 atoms, 32 k-points, light settings) on 4 vCPUs (AMD EPYC), summing to 2.3 min.", "r²SCAN single point, 6 runs (spin-polarised): from 7 s (20 atoms, 32 k-points, light settings) to 29 s (20 atoms, 150 k-points) on 16 vCPUs (AMD EPYC), summing to 85 s.", "r²SCAN relaxation, 2 runs (spin-polarised): 15 s (10 atoms, 5×5×5 k-mesh, 5 steps) and 41 s (20 atoms, 150 k-points, 4 steps) on 16 vCPUs (AMD EPYC).", "r²SCAN single point with band energies, 2 runs (20 atoms, 150 k-points, spin-polarised): 37 s (bands at 45 k-points) and 50 s (bands at 131 k-points) on 16 vCPUs (AMD EPYC).", "Together these used 71 vCPU-minutes."]}}